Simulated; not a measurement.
{"formula": "Y6AlSe3S2", "space_group": "C2/m", "property": "relaxed structure and formation energy", "method": {"name": "r²SCAN", "program": "dft", "known_error": "On compounds other than oxides and halides in our tests, it missed measured formation enthalpies by 0.06 eV per atom and volumes by 1.6% on average. Its competing phases and elements may have used any of our builds. Put on one zero, their energies agreed within 0.13 meV per atom in nine of ten, but about one magnetic run in fifty ended in another state."}, "notes": ["A learned potential took the relaxation's first steps, and DFT finished it. No distortion of lower symmetry was looked for, except any that an order of spins or orbitals brings, so the crystal may be unstable against one.", "The hull is built from a list of measured and predicted phases of these elements, in the same method. Most of those were relaxed by a learned potential and then loosely by DFT, which in a few left the potential's cell as it was.", "In our tests the cohesive energies of 22 transition metals missed by 0.4 eV per atom on average, and a compound carries its elements' errors in proportion.", "The states at the Fermi level are averaged over about 0.1 eV.", "A label such as Y1 counts that element's sites, in the structure's order.", "The formation energy is relative to hcp Y (ferromagnetic in r²SCAN, unlike the real metal; the moments lower that metal by about 40 meV per Y atom), fcc Al, trigonal Se and orthorhombic S₈.", "Our list of phases has no other structure of this formula, so none was compared."], "values": {"formation_energy_eV_per_atom": -1.82, "energy_above_hull_meV_per_atom": 46, "cohesive_energy_eV_per_atom": 5.3, "band_gap_eV": 0.0, "states_at_fermi_level_per_eV_per_atom": 0.4, "unenhanced_sommerfeld_coefficient_mJ_per_K2_per_mol_of_atoms": 0.93, "density_g_per_cm3": 5.05, "volume_Å3_per_atom": 23.63, "magnetic_order": "none", "dimensions_of_bonding": 3, "is_polar": false, "nearest_neighbours_Å": {"Y–S": 2.76, "Y–Al": 2.84, "Y–Se": 2.87}, "neighbours": {"Y1": "2 S at 2.81 Å, 1 Al at 2.84 Å and 3 Se (1 at 2.89 and 2 at 2.97 Å)", "Y2": "3 S (1 at 2.76 and 2 at 2.77 Å) and 3 Se (2 at 2.92 and 1 at 2.96 Å) [YS₃Se₃ octahedron]", "Y3": "2 Al at 2.86 Å, 3 Se (2 at 2.87 and 1 at 2.97 Å) and 1 S at 2.87 Å", "Al": "6 Y (2 at 2.84 and 4 at 2.86 Å) [octahedron]", "Se1": "6 Y (4 at 2.87 and 2 at 2.96 Å)", "Se2": "6 Y (1 at 2.89, 2 at 2.92 and 3 at 2.97 Å)", "S": "6 Y at 2.76 to 2.87 Å"}, "shortest_distances_of_other_pairs_Å": {"Y–Y": 3.87, "Al–Al": 3.97}, "lowest_mixture_of_other_formulas": [{"formula": "Y2SeS", "space_group": "R-3m", "share_of_atoms": 0.667, "formation_energy_eV_per_atom": -2.153, "structure_is_from": "Alexandria"}, {"formula": "Y2AlSe", "space_group": "Cmcm", "share_of_atoms": 0.333, "formation_energy_eV_per_atom": -1.295, "structure_is_from": "Alexandria"}], "energy_above_that_mixture_meV_per_atom": 46}, "structure": {"cell": {"a": 17.838, "b": 3.969, "c": 8.264, "beta": 104.25}, "sites": [["Y", "4i", 0.1642, 0, 0.0934], ["Y", "4i", 0.1707, 0, 0.5713], ["Y", "4i", 0.4966, 0, 0.7488], ["Al", "2a", 0, 0, 0], ["Se", "2c", 0, 0, 0.5], ["Se", "4i", 0.3315, 0, 0.1711], ["S", "4i", 0.3306, 0, 0.663]], "relaxed_in": "r²SCAN", "before_relaxation": {"source": "a calculated one from the Alexandria database", "space_group": "C2/m", "cell": {"a": 17.877, "b": 3.962, "c": 8.31, "beta": 104.42}, "sites": [["Y", "4i", 0.1651, 0, 0.0941], ["Y", "4i", 0.1709, 0, 0.5705], ["Y", "4i", 0.496, 0, 0.7471], ["Al", "2a", 0, 0, 0], ["Se", "2c", 0, 0, 0.5], ["Se", "4i", 0.3323, 0, 0.1712], ["S", "4i", 0.3308, 0, 0.6639]]}}, "notes_on_the_results": {"notes": ["Through its 3 Se and 2 S, Y1 shares edges with 8 Y, and corners with 9 Y (Y–S/Se–Y 87 to 180°). Through its 3 Se and 3 S, Y2 shares edges with 12 Y, and corners with 6 Y (Y–S/Se–Y 178 to 180°). Through its 3 Se and 1 S, Y3 shares edges with 5 Y, and corners with 10 Y (Y–S/Se–Y 87 to 180°). That count leaves out Al.", "No lower state came from starting with parallel spins."]}, "run_times": {"relaxation_and_ground_state": ["The learned potential PET-MAD, first guess at the structure, which DFT may not use (12 atoms): 19 s on 4 vCPUs (AMD EPYC).", "r²SCAN single point, 2 runs (12 atoms): 16 s (135 k-points, light settings) and 17 s (36 k-points, spin-polarised) on 4 vCPUs (AMD EPYC).", "r²SCAN single point, 3 runs (12 atoms): from 10 s (135 k-points, spin-polarised, light settings) to 13 s (405 k-points) on 16 vCPUs (AMD EPYC), summing to 33 s.", "r²SCAN relaxation, 2 runs (12 atoms): 16 s (135 k-points, 6 steps) and 25 s (405 k-points, 4 steps) on 16 vCPUs (AMD EPYC).", "r²SCAN single point with band energies (12 atoms, 160 k-points, bands at 225 k-points): 17 s on 16 vCPUs (AMD EPYC).", "Together these used 28 vCPU-minutes."]}}